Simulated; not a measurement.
{"formula": "Ir4Cu2B3", "space_group": "Amm2", "property": "orbital make-up of the electronic states", "method": {"name": "r²SCAN, with Löwdin's projections of the states", "program": "our DFT code", "known_error": "In our tests on 61 crystals, our DFT code and VASP agreed within 0.05 eV on a centre and 1 point on a share nine times in ten, but another choice of orbitals often changes a share by 10 to 60% of itself, and typically moves a centre by 0.1 eV, or by 0.3 for an early metal's d and 0.7 for a metal's p."}, "notes": ["Our DFT code projects the states on free atoms' orbitals, made orthogonal by Löwdin's method, and our own script averages over energy, so counts and shares are approximate.", "A shell's centre is the mean energy of the middle 80% of its filled states, over all its element's atoms, and its marks are the means around their 10% and 90% points. Its count includes its share of the bonds, so a formally empty shell has one too.", "Energies are from the Fermi level, and states are counted down to −12 eV, or −17 for B 2p. A shell may have gaps between its marks, so its centre is a mean and needn't be a level. Weight in a distant band can pull a mark far out, and the centre too.", "Densities of states are of both spins, and are converged to about 5%, except beside narrow peaks and in dips. Those at the Fermi level are averaged over about 0.1 eV, so beside a steep edge they take in its tail.", "The rest of the states lies in shells that aren't named, such as most elements' outer s, or in no orbital, as between the atoms. Most metals' empty p shells aren't projected on, so their neighbours' counts and shares take in part of that weight.", "These states are calculated without spin–orbit coupling, which would split Ir 5d."], "values": {"filled_shells": {"Ir 5d": {"electrons_per_atom": 7.9, "centre_eV": -3.9, "lower_mark_eV": -7.5, "upper_mark_eV": -1.0}, "Cu 3d": {"electrons_per_atom": 9.8, "centre_eV": -2.73, "lower_mark_eV": -4.3, "upper_mark_eV": -1.4}, "B 2p": {"electrons_per_atom": 2.5, "centre_eV": -5.4, "lower_mark_eV": -8.8, "upper_mark_eV": -2.0}}, "states_at_the_fermi_level_per_eV_per_atom": 0.28, "mean_states_per_eV_per_atom_in_ranges_from_the_fermi_level": {"−1.5 to 0 eV": 0.64, "−0.3 to 0 eV": 0.32, "0 to 0.3 eV": 0.25, "0 to 1.5 eV": 0.27}, "shares_at_the_fermi_level_percent": {"Ir 5d": 64, "B 2p": 12, "Cu 3d": 11, "the rest": 13}, "states_at_the_fermi_level_per_eV_per_atom_of_its_element": {"Ir 5d": 0.4, "Cu 3d": 0.13, "B 2p": 0.099}}, "structure": {"cell": {"a": 2.802, "b": 2.834, "c": 25.49}, "sites": [["Ir", "2a", 0, 0, 0], ["Ir", "2a", 0, 0, 0.4004], ["Ir", "2b", 0.5, 0, 0.1009], ["Ir", "2b", 0.5, 0, 0.7027], ["Cu", "2a", 0, 0, 0.2742], ["Cu", "2b", 0.5, 0, 0.8298], ["B", "2a", 0, 0, 0.1693], ["B", "2a", 0, 0, 0.5613], ["B", "2b", 0.5, 0, 0.9362]], "relaxed_in": "r²SCAN", "starting_structure": "a calculated one from the Materials Project"}, "ground_state": {"method": "r²SCAN", "program": "our DFT code", "energy_above_hull_meV_per_atom": 1, "magnetic_order": "none"}, "notes_on_the_results": {"notes": ["Within 1.5 eV of the Fermi level the density of states, per eV and atom and averaged over about 0.1 eV, is highest (0.99) at −1.25 eV. Within 1.5 eV of the Fermi level it is lowest (0.17) at +0.75 eV."]}, "run_times": {"this_property": ["Our DFT code, r²SCAN single point with density of states (9 atoms, 13×13×13 k-mesh, 23×23×23 k-mesh for the density of states): 2.6 min on 16 vCPUs (AMD EPYC)."]}}